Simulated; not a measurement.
{"formula": "CeCo3B2", "space_group": "P6/mmm", "property": "relaxed structure and ground state", "method": {"name": "r²SCAN+D3", "program": "dft", "in_general": "The crystal is relaxed with density functional theory in a plane-wave PAW code, using r²SCAN+D3, with spin. That is r²SCAN, a meta-GGA functional, with the D3(BJ) correction for dispersion forces. DFT starts from a learned potential's guess (PET-MAD or PET-OMat) where that lies near the starting structure, and from the starting structure too where the guess goes far. A few collinear magnetic orders are tried wherever a moment survives, and the relaxation keeps the starting symmetry unless such an order lowers it. All this is at 0 K, for perfectly ordered crystals, without zero-point energy, spin–orbit coupling or a Hubbard U. D3 adds an attraction between pairs of atoms, whose strength goes by their elements and their numbers of neighbours. It is used with Becke–Johnson damping and without its three-body term. D4 has one, but its pair terms differ too, since they depend on charges and have other fitted numbers. In the binding between layers, chains or molecules, that difference outweighed the triples in about half of 38 crystals that we compared. For some elements the pairs' strength can change abruptly with the number of neighbours, which put steps of up to 75 meV per atom in the energies of their measured crystals as we scaled the cells. Such steps turned up with Cr, Mn, Fe, Co, Ni, Ge, Mo, Tc, Ru, Pd, In, Sn, W, Re, Tl and Pb, though seldom with some of them.", "caveats": ["In our tests, without D3, r²SCAN made most magnetic metals' net moments too large, a few by over half. A weak moment can be several times too large, and even a large one may not be real.", "r²SCAN puts the magnetic metals Cr, Fe and Co too low in energy beside many of their compounds, so one that has been made can seem unstable, most of all where that element is among its competing phases. In our tests, the formation energies of CoSb, Co₂P, Zr₂Co, HfCo₂, FeGe, FeSi and Cr₃Si lay about 0.1 to 0.2 eV per atom above measured ones, but those of Pt's alloys with Cr or Fe (CrPt₃, FePt, FePt₃ and Fe₃Pt) lay about as far below."]}, "notes": ["r²SCAN leaves the 4f electron of trivalent Ce at the Fermi level, which can make an insulator a metal. A partly filled 4f shell has several states in r²SCAN, and a calculation can end in one that is up to 0.1 eV per atom above the lowest. r²SCAN puts the magnetic metals Cr, Fe and Co too low in energy beside many of their compounds, so one that has been made can seem unstable, most of all where that element is among its competing phases. In our tests, the formation energies of CoSb, Co₂P, Zr₂Co, HfCo₂, FeGe, FeSi and Cr₃Si lay about 0.1 to 0.2 eV per atom above measured ones, but those of Pt's alloys with Cr or Fe (CrPt₃, FePt, FePt₃ and Fe₃Pt) lay about as far below.", "In our tests, without D3, r²SCAN made most magnetic metals' net moments too large, a few by over half. A weak moment can be several times too large, and even a large one may not be real.", "The dispersion term of r²SCAN+D3 can change abruptly with an atom's number of neighbours. As we scaled measured crystals' cells, this put steps of up to 15 meV per atom in the energies of some with Co. We didn't check this crystal or its elements' references for such a step. One could make its cell and energy wrong."], "structure": {"cell": {"a": 5.101, "c": 2.882}, "sites": [["Ce", "1a", 0, 0, 0], ["Co", "3g", 0.5, 0, 0.5], ["B", "2c", "1/3", "2/3", 0]], "relaxed_in": "r²SCAN+D3", "starting_structure": "a measured one from the Crystallography Open Database", "before_relaxation": {"space_group": "P6/mmm", "cell": {"a": 5.061, "c": 3.038}, "sites": [["Ce", "1a", 0, 0, 0], ["Co", "3g", 0.5, 0, 0.5], ["B", "2c", "1/3", "2/3", 0]]}}, "values": {"volume_Å3_per_atom": 10.83, "density_g_per_cm3": 8.65, "formation_energy_eV_per_atom": -0.409, "band_gap_eV": 0.0, "magnetic_order": "ferrimagnetic", "net_spin_moment_μB_per_formula_unit": 0.01, "largest_atomic_spin_moment_μB": 0.7}, "measured": ["Measured at an unlisted temperature: a = 5.061 Å and c = 3.038 Å (Monatshefte für Chemie 104, 1623, 1973; COD 1510931). The relaxed volume is 3.6% smaller."], "notes_on_the_results": {"notes": ["Relaxed CeCo₃B₂: space group P6/mmm, 6 atoms in the primitive cell, 10.83 Å³ per atom, 8.65 g/cm³", "Neighbours: Ce has 2 Ce at 2.88 Å, 12 Co at 2.93 Å and 6 B at 2.95 Å. Co has 4 B at 2.06 Å, 4 Co at 2.55 Å and 4 Ce at 2.93 Å [2 more Co at 2.88 Å]. B has 6 Co at 2.06 Å and 3 Ce at 2.95 Å [BCo₆Ce₃ tricapped trigonal prism].", "Formation energy: −0.409 eV per atom, from fcc Ce (space group Fm-3m), ferromagnetic fcc Co (space group Fm-3m; r²SCAN+D3 puts this form 24 meV per atom lower than hcp Co) and α-rhombohedral B (space group R-3m).", "Magnetism: ferrimagnetic, with a net moment of 0.01 μB per formula unit (μ₀M = 0.002 T). Co spins are opposed in 2/3 of the Co–Co pairs at 2.55 Å and in none at 2.88 Å. The moments within atomic spheres, whose radii are about 0.4 of each atom's shortest bond and so grow with it, are Ce 0.52; Co 0.67 and −0.70 μB.", "This is the lowest state found from 14 collinear starts. On one structure close to the final one, rougher runs with fewer k-points give the states these energies in meV per Ce or Co atom, by the share of pairs that are opposed: this order (2/3 of Co–Co at 2.55 Å and 2/3 of Ce–Co at 2.93 Å), −8.9; Ce opposed to Co (none of Co–Co at 2.55 Å and all of Ce–Co at 2.93 Å), 0. With each relaxed and with the full k-points, this state lies 20 meV per Ce or Co atom below the state without moments.", "This order strains the crystal by up to 0.3%, which is averaged out in the structure above.", "Band gap (r²SCAN+D3): none, so it is a metal. The density of states at the Fermi level, averaged over about 0.1 eV, is 0.41 per eV per atom. Its spin polarisation is 38%, in favour of the spin of the positive moments."]}, "run_times": {"this_calculation": ["r²SCAN+D3 single point, 19 runs: from 9 s (6 atoms, 588 k-points, light settings) to 1.7 min (12 atoms, 288 k-points, spin-polarised, light settings) on 4 vCPUs, summing to 12 min.", "r²SCAN+D3 single point, 3 runs (spin-polarised): from 39 s (12 atoms, 850 k-points) to 52 s (6 atoms, 1,700 k-points) on 16 vCPUs, summing to 2.3 min.", "r²SCAN+D3 relaxation (6 atoms, 768 k-points, 7 steps): 24 s on 4 vCPUs (AMD EPYC).", "r²SCAN+D3 relaxation, 4 runs (spin-polarised): from 36 s (6 atoms, 832 k-points, 5 steps) to 90 s (6 atoms, 832 k-points, 7 steps) on 16 vCPUs, summing to 5.0 min.", "r²SCAN+D3 single point with band energies (6 atoms, 1,700 k-points, bands at 501 k-points, spin-polarised): 26 s on 16 vCPUs (AMD EPYC).", "s-dftd3, D3 dispersion energies at several volumes (6 atoms): 1 s on 4 vCPUs (Intel Xeon).", "Together these used 2.8 vCPU-hours."]}}